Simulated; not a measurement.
{"formula": "K3LaCl6", "space_group": "P2_1/c", "property": "relaxed structure and formation energy", "method": {"name": "r²SCAN+rVV10", "program": "dft"}, "notes": ["A learned potential took the relaxation's first steps, and DFT finished it. No distortion of lower symmetry was looked for, except any that an order of spins or orbitals brings, so the crystal may be unstable against one.", "The hull is built from a list of measured and predicted phases of these elements, in the same method. Most of those were relaxed by a learned potential and then loosely by DFT, which in a few left the potential's cell as it was.", "A label such as K1 counts that element's sites, in the structure's order.", "The formation energy is relative to bcc K, double hcp La and Cl₂ molecules.", "The gap of a halide in r²SCAN+rVV10 is typically 25 to 35% too narrow, by our tests."], "caution": "Some of these results are doubtful; see the notes after them.", "structure": {"cell": {"a": 7.396, "b": 8.038, "c": 12.614, "beta": 122.54}, "sites": [["K", "2a", 0, 0, 0], ["K", "4e", 0.206, 0.0834, 0.7399], ["La", "2d", 0.5, 0, 0.5], ["Cl", "4e", 0.1345, 0.1768, 0.4407], ["Cl", "4e", 0.2494, 0.7114, 0.4171], ["Cl", "4e", 0.4067, 0.0682, 0.2591]], "relaxed_in": "r²SCAN+rVV10", "before_relaxation": {"source": "a calculated one from the Alexandria database", "space_group": "P2_1/c", "cell": {"a": 7.667, "b": 8.108, "c": 13.235, "beta": 123.8}, "sites": [["K", "2a", 0, 0, 0], ["K", "4e", 0.2113, 0.0719, 0.7403], ["La", "2d", 0.5, 0, 0.5], ["Cl", "4e", 0.1471, 0.1842, 0.438], ["Cl", "4e", 0.2421, 0.7186, 0.4168], ["Cl", "4e", 0.4062, 0.0663, 0.267]]}}, "values": {"formation_energy_eV_per_atom": -2.5, "energy_above_hull_meV_per_atom": 52, "cohesive_energy_eV_per_atom": 3.99, "band_gap_eV": 5.38, "gap_is_direct": true, "least_direct_gap_eV": 5.38, "density_g_per_cm3": 2.46, "volume_Å3_per_atom": 31.61, "magnetic_order": "none", "dimensions_of_bonding": 3, "is_polar": false, "nearest_neighbours_Å": {"La–Cl": 2.78, "K–Cl": 3.02}, "neighbours": {"K1": "6 Cl (2 at 3.02, 2 at 3.07 and 2 at 3.08 Å) [KCl₆ octahedron, angles 81 to 99°]", "K2": "7 Cl at 3.11 to 3.60 Å [1 more Cl at 4.15 Å]", "La": "6 Cl (4 at 2.78 and 2 at 2.80 Å) [LaCl₆ octahedron]", "Cl1": "1 La at 2.78 Å and 4 K at 3.02 to 3.60 Å", "Cl2": "1 La at 2.80 Å and 3 K (1 at 3.08, 1 at 3.15 and 1 at 3.29 Å)", "Cl3": "1 La at 2.78 Å and 3 K (1 at 3.07, 1 at 3.11 and 1 at 3.12 Å)"}, "lowest_mixture_of_other_formulas": [{"formula": "K2LaCl5", "space_group": "Pnma", "share_of_atoms": 0.8, "formation_energy_eV_per_atom": -2.618, "structure_is_from": "the Materials Project"}, {"formula": "KCl", "space_group": "Fm-3m", "share_of_atoms": 0.2, "formation_energy_eV_per_atom": -2.288, "structure_is_from": "the Materials Project"}], "energy_above_that_mixture_meV_per_atom": 52}, "notes_on_the_results": {"notes": ["Learned potentials relaxed some other structures of this formula and put them higher, and DFT didn't calculate them, so one may still be lower.", "No moments survive from a start with parallel spins.", "The band gap is direct, at the zone-boundary point k = (0.5, 0, 0). The conduction bands are as low at the zone-boundary point k = (0.5, 0.5, 0), to within 0.01 eV. Here k is in the reciprocal axes of the conventional cell."], "on_the_method": {"known_error": "On compounds with a large volume per atom in our tests, it missed measured formation enthalpies by 0.06 eV per atom and volumes by 1.7% on average. Its competing phases and elements may have used any of our builds. Put on one zero, their energies agreed within 0.13 meV per atom in nine of ten, but about one magnetic run in fifty ended in another state."}}, "run_times": {"relaxation_and_ground_state": ["The learned potential PET-MAD, first guess at the structure, which DFT may not use (20 atoms): 11 s on 4 vCPUs (Intel Xeon).", "r²SCAN+rVV10 single point, 2 runs (20 atoms): 9 s (18 k-points, spin-polarised) and 31 s (72 k-points) on 16 vCPUs (Intel Xeon).", "r²SCAN+rVV10 relaxation (20 atoms, 18 k-points, 5 steps): 16 s on 16 vCPUs (Intel Xeon).", "r²SCAN+rVV10 single point with band energies, 3 runs (20 atoms, 18 k-points): from 5 s (bands at 15 k-points) to 24 s (bands at 54 k-points) on 16 vCPUs, summing to 42 s.", "Together these used 27 vCPU-minutes."]}}